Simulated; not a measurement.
{"formula": "TiNbAuZn", "space_group": "Pmmm", "property": "magnetic ground state among collinear orders", "method": {"name": "r²SCAN", "program": "dft", "known_error": "On metals with no moment on V to Ni or in an f shell in our tests, it told rightly whether a magnet has a net moment or is an antiferromagnet in 4 of 7, gave moments to 7 of 18 that have no magnetic order, and made weak magnets' moments several times too large. Its competing phases and elements may have used any of our builds. Put on one zero, their energies agreed within 0.13 meV per atom in nine of ten, but about one magnetic run in fifty ended in another state."}, "notes": ["The moments are spins alone, and a site's is that within a sphere whose radius is about 0.4 of its atom's shortest bond.", "The values with spin–orbit coupling rest on a further run, with no atom moved and the spins started along c. All the others leave it out."], "caution": "Some of these results are doubtful; see the notes after them.", "values": {"magnetic_order": "antiferromagnetic", "kind_of_order_is_decided_in_this_method": false, "net_moment_μB_per_formula_unit": 0.0, "site_moments_μB": {"Ti": [0.34, -0.34]}, "with_spin_orbit": {"sizes_of_spin_moments_μB": {"Ti": 0.26}}, "without_it_on_the_same_k_points": {"sizes_of_spin_moments_μB": {"Ti": 0.29}}, "list_of_orders": [{"order": "the ground state's order (spins opposed in all of the Ti–Ti pairs at 3.88 Å and all at 4.12 Å)", "energy_meV_per_magnetic_atom": -3.3}, {"order": "spins opposed in all of the Ti–Ti pairs at 3.88 Å and none at 4.12 Å", "energy_meV_per_magnetic_atom": -1.8}, {"order": "no moments", "energy_meV_per_magnetic_atom": 0}]}, "structure": {"cell": {"a": 3.879, "b": 4.078, "c": 4.111}, "sites": [["Ti", "1a", 0, 0, 0], ["Nb", "1f", 0.5, 0.5, 0], ["Au", "1d", 0.5, 0, 0.5], ["Zn", "1g", 0, 0.5, 0.5]], "relaxed_in": "r²SCAN", "starting_structure": "a calculated one from the Alexandria database"}, "ground_state": {"method": "r²SCAN", "program": "dft", "energy_above_hull_meV_per_atom": 85}, "notes_on_the_results": {"notes": ["By their coarse meshes of k-points, the list's energies can be several meV off.", "The magnetic order is undecided, since the lowest states are too close to rank with confidence. The values are for one of them. Spins are opposed in all of the Ti–Ti pairs at 3.88 Å and in none at 4.08 Å. The spins form alternating (101) layers, 2.8 Å apart. Only some starts reach its moments, and DFT often gives such a metal moments that the real one lacks, so this one's may not be real.", "This is the lowest state found from ten collinear starts. The list's distances and energies, per Ti, are from rougher runs with fewer k-points, on the structure relaxed from parallel spins. With the two compared states relaxed and with the full k-points, this state lies 2.1 meV per Ti below the state without moments."]}}